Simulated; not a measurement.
{"material": "Hf0.5Zr0.5O2 with La on 18.8% of the cation sites and compensating vacancies on 4.69% of the O sites, stress-free", "series": ["Hf0.5Zr0.5O2 with 6 X on cation sites and 3 anion vacancies, in a cell of 32 formula units, stress-free: the element X changes", "Hf0.5Zr0.5O2 with 2n La on cation sites and n anion vacancies, in a cell of 32 formula units, stress-free: the number n changes", "Fluorite oxides with 6 La on cation sites and 3 anion vacancies, in a cell of 32 formula units, stress-free: the host changes"], "method": "Plane-wave PAW DFT in our DFT code, with static nuclei, in a neutral periodic cell of 32 formula units, Hf13Zr13La6O61. Structures were searched with the learned potential PET-MAD, which also proposed the steps, and relaxed on r²SCAN+rVV10's forces at the k-point (¼, ¼, ¼). Values in r²SCAN, PBEsol and LDA are each relaxed again in that functional, on its own lattice, and HSE06's are single points on the r²SCAN+rVV10 structures. Energies, gaps and charges are taken on four k-points that include Γ, after a search for lower electronic states, which also tries spin in the main method, and in the others if the gap is narrow. A gap is between the last filled and the first empty level there, a defect's included. The smooth cutoff is centred at 570 eV, or 510 eV in HSE06. The cell's edges are free and its angles held. The polar phase's long axis is a, its polar and spacer layers alternate along b, and its polar axis is c. Space groups are those of the pure oxides. The starting state was tested for a plateau by relaxing its atoms further, towards 0.001 eV/Å, and then its cell if they moved, and any fall of over 0.5 meV per formula unit was kept. The reversed states and any minimum on a route weren't tested so. The cations are in one fixed quasi-random arrangement. Coordinations are Hoppe's effective ones, with their weighted bond lengths. The dopants' and vacancies' sites aren't searched again in the reversed state, so it can differ in energy.", "known_errors": ["The checks against measurements give mean differences, for r²SCAN+rVV10 unless another method is named. Our marks were set beforehand. A value's is in brackets, and changes between compositions or stresses have to be within 50% of their size, with 80% going the right way.", "The polarisation by the tetragonal route, against spontaneous ones inferred from Y-doped HfO2 films: 12% off on 3 values (mark 20%). This met our marks.", "That polarisation, against √3 times the remanent one of (111) HfO2 films with Ce, Y or Zr: 2.1 times as large on 5 values (mark 20%); the changes are 46% off; 2 of 2 go the right way. This missed our marks. A remanent value counts only the part of a film that is polar and switches.", "The steepest slope of a uniform reversal's energy against its polarisation, on the route where it's least, against the coercive fields along c of (111) HfO2 films with Ce, Y or Zr: 7.7 times as large on 5 values (mark 50%). This missed our marks. Films switch by nuclei and moving walls.", "Barriers have no measured values. Other dopants weren't checked, nor the effects of vacancies or strain.", "VASP's r²SCAN+rVV10 differs by 4% on 22 barriers (of 74 meV per formula unit on average).", "In undoped crystals, on 24 barriers (of 106 meV per formula unit on average), the differences from the RPA are 5% for r²SCAN+rVV10, 7% for r²SCAN, 5% for PBEsol, 9% for LDA and 12% for HSE06.", "The free path is searched twice, the second time harder, and the lower sound one is kept. ", "Our DFT code warns that the Berry phases' mesh is coarse, but 2×2×4 k-points changed 15 polarisations by 0.3% at most.", "Another quasi-random arrangement of the dopants changed 48 uniform barriers by 11% on average, and 37 meV per formula unit at most."], "doubts": ["Some of these results are doubtful; see the notes after them."], "starting_state": {"r²SCAN+rVV10": {"a_b_c_A": [5.293, 5.142, 5.201], "volume_per_cation_site_A3": 35.39, "by_element": {"La": {"coordination": 7.2, "bond_A": 2.447, "bader_charge_e": 2.15}, "Hf": {"coordination": 6.6, "bond_A": 2.135, "bader_charge_e": 2.72}, "Zr": {"coordination": 6.3, "bond_A": 2.134, "bader_charge_e": 2.66}, "O": {"coordination": 3.2, "bond_A": 2.157, "bader_charge_e": -1.36}}, "mean_anion_shifts_from_fluorite_A": {"tetragonal_along_a": 0.272, "polar_along_c": 0.232, "antipolar_along_c": 0.233}}, "gap_eV": {"r²SCAN+rVV10": 4.08, "HSE06": 5.19}}, "uniform_reversal": {"by the tetragonal structure": {"motion": "The threefold oxygens go back through their fluorite sites, and the same layers end polar.", "no_band_to_a_reversed_state": "In r²SCAN+rVV10 the reversed state relaxed to a structure nearer to the tetragonal phase. It ended 0.41 Å rms from the pure tetragonal phase, with 5 atoms over 0.7 Å from its sites, and 21% of the way to the antipolar phase."}, "with the layers changing roles": {"motion": "The spacer layers turn polar as the polar ones turn into spacers. Halfway is the Pbcn structure, or the tetragonal one where the antipolar shift vanishes.", "no_band_to_a_reversed_state": "In r²SCAN+rVV10 the reversed state relaxed to a structure nearer to the tetragonal phase. It ended 0.49 Å rms from the pure tetragonal phase, with 10 atoms over 0.7 Å from its sites, and 35% of the way to the polar phase."}, "across the cation planes": {"motion": "The threefold oxygens go on through a plane of cations, by the Pbcm structure. That moves charge the opposite way to the other two routes.", "no_band_to_a_reversed_state": "In r²SCAN+rVV10 the reversed state relaxed to a structure nearer to the tetragonal phase. It ended 0.51 Å rms from the pure tetragonal phase, with 10 atoms over 0.7 Å from its sites, and 32% of the way to the antipolar phase."}}, "notes_on_the_results": {"doubts": ["The cell that is listed as the polar phase is strongly distorted, and lies 26% of the way to another variant of itself. The other energies count from it."]}, "run_times": ["tighter r²SCAN+rVV10 relaxations of the phases in our DFT code, 10 runs (93 atoms): 57 to 367 s each on 8 vCPUs (AMD EPYC, Intel Xeon).", "one route's r²SCAN+rVV10 relaxations and elastic bands in our DFT code, with starts and steps from PET-MAD, 3 runs (93 atoms): 579 to 810 s each on 8 vCPUs (AMD EPYC).", "r²SCAN+rVV10 single points in our DFT code, with a search for lower electronic states and Bader charges (93 atoms): 670 s on 16 vCPUs (AMD EPYC).", "the phases, bands and saddle relaxed again in r²SCAN, in our DFT code, with steps from PET-MAD (93 atoms): 153 s on 8 vCPUs (AMD EPYC).", "tighter r²SCAN relaxations of the phases in our DFT code (93 atoms): 165 s on 8 vCPUs (AMD EPYC).", "r²SCAN single points in our DFT code, with a search for lower electronic states (93 atoms): 123 s on 16 vCPUs (AMD EPYC).", "the phases, bands and saddle relaxed again in PBEsol, in our DFT code, with steps from PET-MAD (93 atoms): 120 s on 8 vCPUs (AMD EPYC).", "tighter PBEsol relaxations of the phases in our DFT code (93 atoms): 136 s on 8 vCPUs (AMD EPYC).", "PBEsol single points in our DFT code, with a search for lower electronic states (93 atoms): 46 s on 16 vCPUs (AMD EPYC).", "the phases, bands and saddle relaxed again in LDA, in our DFT code, with steps from PET-MAD (93 atoms): 217 s on 8 vCPUs (AMD EPYC).", "tighter LDA relaxations of the phases in our DFT code (93 atoms): 512 s on 8 vCPUs (Intel Xeon).", "LDA single points in our DFT code, with a search for lower electronic states (93 atoms): 113 s on 16 vCPUs (Intel Xeon).", "HSE06 single points in our DFT code, with a search for lower electronic states (93 atoms): 37 s on one H200.", "r²SCAN+rVV10 single points in our DFT code, with a search for lower electronic states (93 atoms): 130 s on 16 vCPUs (AMD EPYC)."]}